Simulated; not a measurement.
{"formula": "V2SbO6", "space_group": "P4_2nm", "property": "refractive index and optical absorption", "method": {"name": "r²SCAN+U by independent particles, moved to HSE06's gap, without excitons, local fields, phonons or spin–orbit coupling", "program": "dft", "known_error": "We have no test on magnets, and in our tests on 54 other crystals with direct gaps over 1.2 eV, it missed the refractive index measured below the gap by 3% on average."}, "notes": ["Spin–orbit coupling, which is left out, may change the gap and this spectrum.", "HSE06 can hold up moments and open a false gap in a compound that is really a metal, as many with one d electron or a mixed valence are.", "The onsets share the error of HSE06's gap. In our tests on seven magnetic oxides of Ti or V, HSE06's gap was 0.9 to 2.2 eV wider than the measured one.", "The remaining notes are on the crystal's structure and ground state.", "In our tests on oxides, the gap in r²SCAN with a U missed measured ones by 0.5 eV on average, and was about as often too wide as too narrow.", "r²SCAN+U can choose the wrong magnetic order, or give one to a crystal that really has none.", "With a U, an order of the d orbitals can distort a crystal far more than it really does."], "caution": "Some of these results are doubtful; see the notes after them.", "values": {"refractive_index_at_long_wavelengths": 2.4, "electronic_permittivity": 5.77, "refractive_index_at_589_nm": 2.39, "refractive_index_at_589_nm_by_polarisation": {"across c": 2.25, "along c": 2.65}, "birefringence_at_long_wavelengths": 0.032, "birefringence_at_589_nm": 0.402, "abbe_number": null, "onset_of_direct_absorption_at_1_per_μm_eV": 1.82, "onset_above_band_gap_eV": 0.22, "onset_of_direct_absorption_at_10_per_μm_eV": 1.83, "direct_absorption_at_589_nm_per_μm": 5.1, "efficiency_of_an_ideal_solar_cell_0.5_μm_thick_by_direct_absorption_percent": 22.0}, "structure": {"cell": {"a": 4.559, "c": 9.171}, "sites": [["V", "2a", 0, 0, 0], ["V", "2a", 0, 0, 0.3318], ["Sb", "2a", 0, 0, 0.6657], ["O", "4c", 0.1946, 0.1946, 0.1622], ["O", "4c", 0.1945, 0.1945, 0.8346], ["O", "4c", 0.2034, 0.2034, 0.5006]], "relaxed_in": "r²SCAN+U (U = 1 eV on V)", "starting_structure": "a guess, made by putting other elements into another crystal's structure, and relaxing or resizing it with learned potentials"}, "ground_state": {"method": "r²SCAN+U", "program": "dft", "energy_above_hull_meV_per_atom": 0, "magnetic_order": "antiferromagnetic", "kind_of_order_is_decided_in_this_method": false}, "notes_on_the_results": {"notes": ["Every transition is moved up by 1.38 eV, which makes the least direct gap 1.82 eV, as in HSE06. The band gap in HSE06 is 1.60 eV, and without phonons nothing is absorbed between the two.", "The transition across r²SCAN+U's least direct gap, at Z, is weak: its Kane energy 2|p|²/m is 0.12 eV, as a mean over polarisations (0.18 across c and 0.00 along c). No transition at that point up to 3.0 eV higher has a mean Kane energy of 1 eV. But absorption is strong just above that gap, so the transition across the least direct gap doesn't describe the edge.", "Some polarisation reaches 1 per μm at 1.82 eV, and at 1.95 eV all of them do, a spread of 0.13 eV. By axis, it is first reached at 1.82 eV across c and 1.95 eV along c.", "Up to 9 eV, the mean ε₂, smoothed, has 6 peaks, of which the lowest in energy and the most prominent are 3.0 at 1.9 eV, 3.8 at 2.5 eV, 5.0 at 4.6 eV and 4.9 at 5.6 eV.", "Light of 589 nm lies above the direct gap, so the index there is the real part of a complex one, which we haven't tested and which can change fast with the wavelength. The mean index doesn't rise from 656 nm to 486, where it is 2.78 and 1.03, so it has no Abbe number.", "Sunlight (AM1.5G) offers 25.4 mA/cm² above the band gap of 1.60 eV, of which a film 500 nm thick on a mirror, with no reflection at its front, absorbs 18.5. With only the radiative loss of a perfect absorber with that gap, a film's efficiency would be 22.0%. That is as uncertain as the absorption near the edge.", "The shift exceeds the gap that it corrects, so the strength of the absorption near the edge is uncertain. Where that absorption is strong, the index is uncertain too, even at long wavelengths. In a magnet one shift for all transitions is crude, and those within an ion's own shell, which colour many such crystals, are missing. If p, d or f levels of Sb form a band edge, spin–orbit coupling mixes them, which can brighten a weak or forbidden transition, though not one that parity forbids, and can shrink the spread between polarisations.", "The remaining notes are on the crystal's structure and ground state.", "The crystal's structure is within 0.1 Å of space group P4_2/mnm.", "The crystal's relaxation began in space group P4_2/mnm with 18 atoms in the primitive cell, and didn't keep that symmetry.", "The magnetic order is undecided, since the lowest states are too close to rank with confidence.", "The gap depends on the order: in r²SCAN+U and on the same k-points, another state, with a net moment of 3.0 μB per formula unit, has a gap that is 0.10 eV narrower."]}, "run_times": {"this_property": ["HSE06 single point with band energies (18 atoms, 75 k-points, bands at 4 k-points, spin-polarised): 3.2 min on 16 vCPUs (AMD EPYC).", "r²SCAN+U single point with independent-particle optics, 2 runs (18 atoms, 192 k-points, spin-polarised): 47 s (1 k-point for the optics, 41 empty bands) and 11 min (66 empty bands) on 16 vCPUs (AMD EPYC).", "Together these used 3.9 vCPU-hours."]}}